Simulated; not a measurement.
{"formula": "ScHf2Ni4Si4", "space_group": "Immm", "property": "optical response and colour of a metal", "method": {"name": "r²SCAN", "program": "dft", "known_error": "In our tests on 21 metals, its reflectance near 633 nm missed the measured one by 4 percentage points in the median, but by 19 to 28 in copper, TiN and AuAl₂, and in an earlier test by 38 in VN."}, "notes": ["The spectrum is that of independent particles, without local fields or spin–orbit coupling. The free electrons' damping isn't calculated, but taken as 0.1 eV. The transitions between bands are smeared by 0.1 eV, and their lifetimes, which would smooth peaks and dips, are left out.", "A reflectance is a flat surface's at normal incidence, and the colour is that of its mirror reflection in daylight. They and ε are means over polarisations. The film is free-standing and has that mean ε, and the sunlight is AM1.5G. The sphere is far smaller than the wavelength, and a value for a range is a mean over photon energy.", "The lowest plasmon is taken as the first energy at which ε₁ rises through zero with an ε₂ under 2, or under 5 if that zero is sharp. The strongest peak of energy loss can lie far higher. Over 8 eV ε₁ often grazes zero, so the plasmon can be many eV wide, and another zero could have counted. Its energy hasn't been tested against measurement."], "values": {"unscreened_plasma_energy_of_free_electrons_eV": 2.45, "least_unscreened_plasma_energy_over_polarisations_eV": 1.81, "polarisation_of_plasmon_and_onset": "along a", "lowest_plasmon_eV": 18.7, "interband_onset_eV": null, "reflectance_percent": {"450 nm": 48, "550 nm": 48, "633 nm": 50, "650 nm": 51}, "permittivity_at_633_nm": {"ε1": 5.4, "ε2": 20}, "interband_ε2": {"0.5 eV": 31, "0.75 eV": 25, "1 eV": 22, "1.25 eV": 24, "1.5 eV": 22, "2 eV": 20, "3 eV": 14, "5 eV": 10}, "colour_CIELAB": {"L*": 75, "a*": 2, "b*": 0, "C*": 2}, "sunlight_absorbed_by_an_opaque_piece_percent": 49, "daylight_through_a_10_nm_film_percent": 24, "width_of_hyperbolic_range_eV": 0.0, "absorption_of_a_small_sphere_in_water_um2_per_um3": {"400 to 700 nm": 13, "700 to 1350 nm": 4.1}, "mean_interband_ε2_from_800_to_2500_nm": 24}, "structure": {"cell": {"a": 3.829, "b": 6.375, "c": 12.598}, "sites": [["Sc", "2a", 0, 0, 0], ["Hf", "4j", 0.5, 0, 0.3737], ["Ni", "8l", 0, 0.3004, 0.323], ["Si", "4h", 0, 0.1924, 0.5], ["Si", "4i", 0, 0, 0.2153]], "relaxed_in": "r²SCAN", "starting_structure": "a calculated one from the Open Quantum Materials Database"}, "ground_state": {"method": "r²SCAN", "program": "dft", "energy_above_hull_meV_per_atom": 0, "magnetic_order": "none"}, "notes_on_the_results": {"notes": ["The free electrons' plasma energy is 2.45 eV (2.7 along a, 2.7 along b and 1.8 along c). The plasmon is given for light polarised along a, where the crystal conducts best. That polarisation's ε₁ first rises through zero at 0.53 eV, but with an ε₂ of 33 that is too damped to count as a plasmon. The lowest zero that is sharp, or has little loss, is the plasmon at 18.70 eV.", "For light polarised along a, the ε₂ of the transitions between bands is already over 1 at 0.3 eV, the lowest energy that is looked at, so no onset is given. A clear window, in which it stays under 1 just above the plasmon, is looked for only where the plasmon lies under 5 eV.", "At 633 nm, depending on the polarisation, it reflects 49% along a, 48% along b and 53% along c, a contrast of 5 points.", "The absorption of a small sphere of it in water has no strong, clear peak between 0.5 and 5 eV, but rises to 41 μm² per μm³ by 5 eV. The sphere's plasmon needs ε₁ near −3.5 and a small ε₂.", "From 6.24 eV to 7.10 eV, ε₁ is negative for one polarisation and positive for another, and that is the widest of several such stretches. But to count as hyperbolic it has to be larger in size than ε₂ in both, and no such range is 0.05 eV wide. Within that stretch it comes nearest at 6.32 eV, where ε is −0.68 + 8.5i along a, 0.50 + 8.9i along b and −0.31 + 7.9i along c."]}, "run_times": {"this_property": ["r²SCAN single point with independent-particle optics (11 atoms, 432 k-points, 159 bands, k·p interpolation between the k-points): 2.4 min on 4 vCPUs (AMD EPYC)."]}}